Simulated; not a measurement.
{"material": "amorphous Al₆₂La₃₈ oxide", "family": "amorphous high-κ oxides", "design": {"base": "Al", "second": "La", "second_percent": 38, "third": null, "third_percent": 0, "fourth": null, "fourth_percent": 0, "nitrogen": 0}, "nominal_atomic_percent": {"Al": 24.8, "La": 15.2, "O": 60.0}, "method": "One cell of this glass, which learned potentials quenched from the melt and DFT then relaxed. One cell's values scatter about the glass's. Springs kept the hot anions from pairing. So fast a quench leaves more disorder than a real glass has, and the composition may really crystallise or unmix. VASP then calculated the cells in r²SCAN+rVV10 at one k-point, without spin. A cell counts as relaxed if no force is over 0.15 eV/Å. A learned potential proposes how the ions follow a strain or a field, and directions in which it slides are pinned. That can leave one cell's modulus a fifth too high. The moduli are Voigt's averages, an upper bound. Neighbours are counted within 1.32 times the cation's usual distance to its three nearest anions, and their means are over the cations. The mean bond length averages each kind of bond's median. The formation energy is from the elements' crystals and molecules, whose runs had their own cutoff and k-meshes, with no correction. The electrons' responses are plain r²SCAN's. The spectrum is of independent electrons on a finer mesh, with the empty bands raised by HSE06's shift. Tauc's line is fitted where α is 30,000 to 200,000 per cm, and no gap is given where it ends well below the cells' lowest transitions. The index is at 633 nm, from ε∞ in a finite field, with that spectrum's dispersion.", "check_against_measurements": {"summary": "Against measurements on dense films and bulk glasses of oxides and oxynitrides, this method's mean error, and its root-mean-square error in a change, were: density 1% low and 5% (45 cases); Young's modulus 18% low and 21% (29 cases); index 1% high and 3% (34 cases); dielectric constant κ 3% low and 37% (76 cases); Tauc gap 13% low and 23% (31 cases, and 1 with no value). Over amorphous materials of all sorts, they were 1% high and 2% for 50 bond lengths, and 1% high and 13% for 53 coordination numbers. No formation energy or thermal conductivity was compared.", "properties": {"density": {"bar": "met", "least_change_taken_as_resolved": "12%"}, "Young's modulus": {"bar": "missed, with an error in a change of 21% (23% among films), against a bar of 11% and 64% for predicting no change", "least_change_taken_as_resolved": "26%"}, "refractive index": {"bar": "missed, with an error in a change of 4.1% among films, against a bar of 3.5% and 19% for predicting no change", "least_change_taken_as_resolved": "7%"}, "dielectric constant κ": {"bar": "missed, with an error in a change of 37% (45% among films), against a bar of 15% and 90% for predicting no change", "least_change_taken_as_resolved": "57%"}, "Tauc gap": {"bar": "missed, with an error in a change of 23%, against a bar of 9% and 39% for predicting no change", "least_change_taken_as_resolved": "26%"}, "mean bond length": {"bar": "missed, with an error in a change of 2.7% among films, against a bar of 2% and 22% for predicting no change", "least_change_taken_as_resolved": "4%"}, "mean coordination number": {"bar": "missed, with an error in a change of 13% (15% among films), against a bar of 10% and 69% for predicting no change", "least_change_taken_as_resolved": "17%"}}}, "atoms_in_the_cell": {"Al": 25, "La": 15, "O": 60}, "density_g_per_cm3": 4.527, "youngs_modulus_gpa": 113.476, "mean_coordination": 5.375, "mean_bond_length_angstrom": 2.135, "formation_energy_ev_per_atom": -3.449, "static_dielectric_constant": 13.24, "refractive_index": 1.828, "tauc_gap_ev": 5.892, "bulk_modulus_gpa": 88.232, "shear_modulus_gpa": 44.132, "electronic_dielectric_constant": 3.272, "hse06_gap_between_levels_at_gamma_ev": 5.203, "failures": [], "structure_from_the_learned_potential": {"cubic_cell_side_angstrom": 11.085, "positions_angstrom": {"Al": [[7.41, 0.353, 4.991], [8.651, 9.274, 9.463], [4.72, 1.068, 5.23], [7.833, 1.18, 10.67], [4.872, 0.815, 10.944], [5.992, 3.662, 0.702], [0.921, 1.752, 2.272], [3.643, 2.464, 2.4], [4.255, 5.9, 10.804], [3.256, 9.147, 6.538], [8.266, 8.911, 6.167], [8.671, 10.215, 2.04], [8.173, 7.792, 3.502], [11.035, 8.29, 2.554], [10.793, 2.488, 10.397], [8.64, 3.528, 8.697], [2.752, 7.488, 4.131], [5.544, 9.04, 4.842], [9.592, 7.432, 0.072], [7.475, 2.915, 6.012], [4.436, 5.516, 2.625], [6.989, 5.092, 4.593], [8.476, 5.265, 1.92], [2.922, 8.383, 9.66], [9.197, 6.327, 8.115]], "La": [[10.804, 3.489, 5.689], [0.288, 10.442, 10.968], [5.651, 10.305, 8.264], [1.521, 5.1, 8.654], [8.873, 2.312, 2.818], [3.42, 9.969, 2.019], [0.117, 10.775, 4.541], [5.258, 3.151, 8.534], [5.957, 6.597, 7.795], [6.399, 8.168, 0.376], [1.023, 5.088, 1.352], [9.571, 0.728, 7.652], [2.27, 0.895, 7.549], [3.713, 4.251, 5.581], [0.312, 8.235, 7.278]], "O": [[1.61, 9.947, 6.308], [2.026, 3.08, 2.159], [3.812, 2.035, 4.062], [8.735, 1.593, 5.626], [1.573, 8.435, 3.204], [2.674, 5.274, 10.809], [4.434, 7.385, 9.84], [2.564, 7.563, 5.871], [8.962, 9.125, 0.126], [10.075, 3.181, 7.818], [5.517, 4.7, 10.447], [5.771, 10.724, 4.349], [4.004, 10.821, 6.202], [4.117, 5.071, 7.832], [7.77, 6.107, 3.341], [8.551, 11.026, 3.665], [7.84, 11.023, 9.431], [4.801, 6.567, 1.291], [10.701, 5.909, 7.329], [9.848, 9.639, 6.1], [7.389, 10.424, 6.543], [1.731, 3.895, 6.576], [10.24, 9.868, 8.883], [2.375, 9.345, 11.066], [10.451, 9.915, 2.104], [5.358, 5.33, 4.06], [4.168, 2.235, 6.695], [1.686, 0.203, 2.492], [7.544, 8.867, 2.28], [7.414, 3.895, 1.627], [3.312, 9.483, 8.336], [9.616, 7.429, 9.418], [7.435, 2.556, 7.815], [4.247, 8.433, 3.795], [7.024, 8.519, 9.159], [8.05, 5.15, 8.702], [2.847, 5.866, 3.354], [4.636, 3.852, 1.865], [6.336, 1.834, 5.214], [6.475, 4.593, 6.27], [8.307, 7.405, 7.045], [10.986, 1.968, 3.675], [8.268, 3.88, 4.68], [0.22, 4.137, 10.412], [7.199, 8.324, 4.857], [0.484, 1.224, 9.418], [4.299, 1.106, 9.318], [4.019, 1.175, 1.302], [10.933, 1.695, 0.894], [8.277, 0.584, 1.127], [11.02, 7.334, 1.067], [8.958, 2.47, 10.133], [6.242, 2.049, 10.926], [5.075, 8.501, 6.511], [0.398, 1.263, 6.3], [1.626, 7.412, 9.015], [9.876, 7.87, 3.761], [5.298, 10.217, 0.024], [8.301, 6.466, 0.683], [9.989, 4.478, 2.243]]}}, "structure_relaxed_by_dft": {"cubic_cell_side_angstrom": 11.089, "positions_angstrom": {"Al": [[7.415, 0.345, 4.985], [8.649, 9.294, 9.48], [4.737, 1.067, 5.226], [7.839, 1.191, 10.679], [4.875, 0.816, 10.954], [6.003, 3.666, 0.704], [0.921, 1.751, 2.268], [3.651, 2.476, 2.402], [4.26, 5.899, 10.813], [3.254, 9.157, 6.546], [8.252, 8.904, 6.167], [8.673, 10.21, 2.021], [8.167, 7.784, 3.498], [11.043, 8.292, 2.552], [10.804, 2.482, 10.394], [8.634, 3.53, 8.702], [2.746, 7.498, 4.136], [5.543, 9.052, 4.85], [9.597, 7.436, 0.07], [7.483, 2.909, 6.015], [4.437, 5.526, 2.634], [6.993, 5.1, 4.607], [8.488, 5.258, 1.925], [2.932, 8.392, 9.671], [9.19, 6.331, 8.12]], "La": [[10.812, 3.481, 5.681], [0.304, 10.448, 10.981], [5.641, 10.321, 8.287], [1.533, 5.108, 8.645], [8.862, 2.291, 2.835], [3.428, 9.977, 2.032], [0.099, 10.778, 4.544], [5.269, 3.158, 8.541], [5.945, 6.603, 7.805], [6.408, 8.167, 0.375], [1.016, 5.08, 1.329], [9.569, 0.73, 7.656], [2.27, 0.93, 7.533], [3.736, 4.241, 5.586], [0.305, 8.253, 7.297]], "O": [[1.608, 9.966, 6.322], [2.03, 3.079, 2.153], [3.824, 2.061, 4.072], [8.745, 1.585, 5.605], [1.567, 8.45, 3.219], [2.683, 5.258, 10.804], [4.438, 7.381, 9.841], [2.557, 7.576, 5.879], [8.957, 9.133, 0.139], [10.049, 3.193, 7.789], [5.534, 4.712, 10.455], [5.773, 10.732, 4.343], [4.012, 10.818, 6.192], [4.108, 5.059, 7.842], [7.773, 6.096, 3.343], [8.548, 11.017, 3.655], [7.845, 11.029, 9.446], [4.8, 6.576, 1.294], [10.706, 5.928, 7.337], [9.833, 9.64, 6.11], [7.376, 10.422, 6.542], [1.752, 3.845, 6.604], [10.245, 9.881, 8.902], [2.386, 9.349, 11.08], [10.454, 9.917, 2.107], [5.362, 5.348, 4.071], [4.211, 2.22, 6.702], [1.691, 0.204, 2.489], [7.538, 8.867, 2.279], [7.429, 3.883, 1.63], [3.317, 9.491, 8.344], [9.601, 7.445, 9.419], [7.438, 2.539, 7.815], [4.243, 8.446, 3.804], [7.023, 8.53, 9.163], [8.04, 5.152, 8.702], [2.845, 5.872, 3.363], [4.648, 3.866, 1.868], [6.355, 1.835, 5.192], [6.457, 4.572, 6.275], [8.288, 7.396, 7.043], [10.985, 1.966, 3.666], [8.284, 3.897, 4.708], [0.216, 4.135, 10.393], [7.192, 8.327, 4.853], [0.499, 1.23, 9.405], [4.291, 1.119, 9.328], [4.033, 1.177, 1.313], [10.946, 1.684, 0.881], [8.285, 0.591, 1.13], [11.032, 7.344, 1.059], [8.974, 2.46, 10.121], [6.246, 2.055, 10.927], [5.075, 8.495, 6.518], [0.376, 1.265, 6.301], [1.628, 7.427, 9.025], [9.873, 7.863, 3.748], [5.317, 10.224, 0.009], [8.312, 6.466, 0.691], [10.009, 4.476, 2.248]]}}, "run_times": ["melt and quench on the learned potential PET-MAD-S 1.6 (with VASP's single points, to correct its pressure), 6 runs (100 atoms): 4,019 to 7,472 s each on 4 vCPUs (AMD EPYC, Intel Xeon).", "r²SCAN+rVV10 relaxation in VASP, 6 runs (100 atoms): 420 to 933 s each on 16 vCPUs (AMD EPYC, Intel Xeon).", "r²SCAN response to a field in VASP, 4 runs (100 atoms): 1,491 to 2,165 s each on 16 vCPUs (AMD EPYC, Intel Xeon).", "r²SCAN+rVV10 force constants in VASP, 4 runs (100 atoms): 587 to 1,131 s each on 16 vCPUs (AMD EPYC, Intel Xeon).", "r²SCAN+rVV10 elastic constants in VASP, 6 runs (100 atoms): 1,031 to 2,334 s each on 16 vCPUs (AMD EPYC, Intel Xeon).", "HSE06 levels in VASP, 4 runs (100 atoms): 151 to 404 s each on 16 vCPUs (AMD EPYC, Intel Xeon).", "r²SCAN optical spectrum in VASP, 4 runs (100 atoms): 725 to 1,107 s each on 16 vCPUs (AMD EPYC)."]}